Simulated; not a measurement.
{"formula": "Bi2CoAlO6", "space_group": "R3", "property": "surface energy and band edges", "of": {"face": "(0 0 0 1)", "terminations": ["Co, with 3 O at 1.00 Å beneath it as cut", "Bi, with 3 O at 0.46 Å and Al at 1.40 Å beneath it as cut"]}, "method": {"name": "r²SCAN+U (U = 2.3 eV on Co) on a slab", "program": "dft"}, "notes": ["The cut breaks 12.0 Bi–O (2.31 Å) and 12.0 Co–O (1.95 Å) bonds per nm², for the two new faces together.", "The slab's two sides differ, so its energy and stress are their means, and any pair of numbers is in the order of the terminations.", "With a U, the d or f electrons at a face may have several states, and no other was sought.", "The slab is bare and stoichiometric. A learned potential (PET-OMat) chose its cut.", "The values leave out spin–orbit coupling.", "The remaining notes are on the crystal's structure and ground state.", "In a compound of low-spin Fe, Co or Ni without moments, the gap in r²SCAN+U can be too wide as well as too narrow."], "caution": "Some of these results are doubtful; see the notes after them.", "structure": {"cell": {"a": 5.378, "c": 13.248}, "sites": [["Bi", "3a", 0, 0, 0], ["Bi", "3a", 0, 0, 0.4981], ["Al", "3a", 0, 0, 0.2277], ["Co", "3a", 0, 0, 0.723], ["O", "9b", 0.1233, 0.3438, 0.2986], ["O", "9b", 0.1236, 0.7761, 0.7988]], "relaxed_in": "r²SCAN+U (U = 2.3 eV on Co)", "starting_structure": "a guess, made by putting other elements into a known structure and scaling its cell", "slab": {"atoms": 50, "thickness_A": 22.1, "surface_cell": {"a": 5.38, "b": 5.38, "gamma": 120.0}}}, "values": {"mean_surface_energy_J_per_m2": null, "ionisation_energy_eV": null, "electron_affinity_eV": null}, "ground_state": {"method": "r²SCAN+U", "program": "dft", "energy_above_hull_meV_per_atom": 89, "magnetic_order": "none"}, "notes_on_the_results": {"notes": ["As cut, the slab has an electric field inside, from a polar cut or from charge that passes between its sides, and it wasn't relaxed. Another termination of this face needn't have one. Such a field tilts a slab's levels, and makes its energy depend on its thickness. So its figures are unreliable, and none is given as a value."], "on_the_method": {"known_error": "None applies, since it gives no value."}}, "run_times": {"this_property": ["The learned potential PET-OMat, first guess at the structure, which DFT may not use (10 atoms): 8 s on 4 vCPUs (Intel Xeon).", "The learned potential PET-OMat, screening and relaxations of candidate slabs, 5 runs (at most 128 atoms): from 80 s (1 face) to 8.1 min (13 faces) on 16 vCPUs, summing to 15 min.", "r²SCAN+U single point, 23 runs: from 16 s (20 atoms, 72 k-points) to 16 min (160 atoms, 44 k-points, cell with vacuum) on 16 vCPUs, summing to 74 min.", "r²SCAN+U single point, 5 runs (10 atoms): from 16 s (96 k-points) to 24 s (112 k-points) on 4 vCPUs (Intel Xeon), summing to 1.7 min.", "r²SCAN+U relaxation in a fixed cell, 2 runs (cell with vacuum): 54 s (60 atoms, 6 k-points, 8 steps) and 4.2 min (100 atoms, 15 k-points, 7 steps) on 16 vCPUs (Intel Xeon).", "r²SCAN+U single point with band energies (100 atoms, 24 k-points, bands at 22 k-points, cell with vacuum): 7.3 min on 16 vCPUs (Intel Xeon).", "r²SCAN+U single point with band energies, 2 runs (10 atoms, bands at 1 k-point): 8 s (4×4×4 k-mesh) and 14 s (98 k-points) on 4 vCPUs (Intel Xeon).", "HSE06 single point with band energies (10 atoms, 98 k-points, bands at 3 k-points): 24 s on 16 vCPUs (Intel Xeon).", "HSE06 single point (60 atoms, 6 k-points, cell with vacuum): 3.5 min on 16 vCPUs (Intel Xeon).", "Together these used 28 vCPU-hours.", "These runs were for 7 cuts of its faces together."]}}